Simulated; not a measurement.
{"formula": "BaNb2O3(AsO4)2", "space_group": "R-3m", "property": "Seebeck coefficient against doping and temperature", "of": {"carriers": "electrons"}, "method": {"name": "Boltzmann equation at a constant relaxation time, on r²SCAN's bands with spin–orbit coupling", "program": "The DFT code and BoltzTraP2 26.3.1", "known_error": "In our only tests with gaps over 1 eV in r²SCAN, on three oxides and TiCoSb, whose gaps reach 2.2 eV, it fell short of all 14 measured coefficients, typically by a third. Our checks add no k-points between the lines that a note describes, so a value can occasionally be off by several times what they show, above all where many bands cross near an edge, as in a supercell."}, "notes": ["Each mass is that of one parabolic band with as many electrons and the same conductivity or Seebeck coefficient.", "While one sign of carrier conducts, the coefficient depends on how the relaxation time changes with energy, and not on its length. The second set of values has scattering in proportion to the density of states, which in doped crystals missed measurements by more, nearly always falling short, and sometimes had the wrong sign.", "Doping only moves the Fermi level in the static crystal's bands, which is crude at 10²¹ per cm³. Phonon drag and polarons are left out, and whether the crystal can be so doped or so heated isn't calculated.", "The remaining notes are on the crystal's structure and ground state.", "The gap in r²SCAN is typically 20 to 30% too narrow, by our tests."], "caution": "Some of these results are doubtful; see the notes after them.", "structure": {"cell": {"a": 5.463, "c": 28.889}, "sites": [["Ba", "3a", 0, 0, 0], ["Nb", "6c", 0, 0, 0.1304], ["As", "6c", 0, 0, 0.3977], ["O", "6c", 0, 0, 0.3406], ["O", "9d", 0.5, 0, 0.5], ["O", "18h", 0.1652, 0.8348, 0.0844]], "relaxed_in": "r²SCAN", "starting_structure": "a calculated one, made by putting other elements into a structure from the Materials Project or the Crystallography Open Database and relaxing it with the learned potential PET-OMat"}, "values": {"net_doping_per_cm3": [1e+18, 1e+19, 1e+20, 1e+21], "seebeck_coefficient_microvolt_per_K": {"300 K": [-520, -321, -126, -101], "600 K": [-617, -420, -234, -150], "900 K": [-716, -518, -328, -184]}, "seebeck_coefficient_with_scattering_by_density_of_states_microvolt_per_K": {"300 K": [-505, -306, -106, 15], "600 K": [-558, -360, -162, -34], "900 K": [-617, -419, -225, -90]}, "seebeck_coefficient_by_axis_microvolt_per_K": {"a": {"300 K": [-520, -321, -126, -101], "600 K": [-617, -420, -234, -150], "900 K": [-716, -518, -328, -184]}, "c": {"300 K": [-459, -263, -112, -169], "600 K": [-722, -528, -362, -170], "900 K": [-783, -584, -388, -174]}}, "conductivity_over_relaxation_time_1e18_per_ohm_m_s": {"300 K": [0.032, 0.32, 3.0, 17], "600 K": [0.026, 0.25, 2.4, 18], "900 K": [0.022, 0.22, 2.1, 19]}, "conductivity_over_relaxation_time_by_axis_1e18_per_ohm_m_s": {"a": {"300 K": [0.048, 0.48, 4.4, 25], "600 K": [0.038, 0.38, 3.6, 27], "900 K": [0.033, 0.32, 3.2, 28]}, "c": {"300 K": [5.9e-05, 0.00055, 0.0033, 0.12], "600 K": [5.4e-05, 0.00054, 0.0056, 0.11], "900 K": [7.2e-05, 0.00073, 0.0075, 0.093]}}, "fermi_level_above_the_conduction_band_bottom_eV": {"300 K": [-0.1, -0.04, 0.04, 0.22], "600 K": [-0.26, -0.14, 0.0, 0.19], "900 K": [-0.44, -0.26, -0.08, 0.15]}, "conductivity_mass_in_electron_masses": {"300 K": [0.88, 0.89, 0.95, 1.7], "600 K": [1.1, 1.1, 1.2, 1.5], "900 K": [1.3, 1.3, 1.3, 1.5]}, "seebeck_mass_in_electron_masses": {"300 K": [1.2, 1.2, 1.0, 3.6], "600 K": [1.3, 1.3, 1.4, 3.0], "900 K": [1.9, 1.9, 2.0, 2.8]}, "highest_power_factor_over_relaxation_time_1e10_W_per_m_K2_s": {"300 K": 17, "600 K": 41, "900 K": 63}, "doping_at_that_power_factor_per_cm3": {"300 K": 1e+21, "600 K": 1e+21, "900 K": 1e+21}, "seebeck_coefficient_at_that_power_factor_microvolt_per_K": {"300 K": -101, "600 K": -150, "900 K": -184}, "gap_of_these_bands_eV": 2.56}, "ground_state": {"method": "r²SCAN", "program": "dft", "energy_above_hull_meV_per_atom": 9, "magnetic_order": "none"}, "notes_on_the_results": {"notes": ["The bands have a gap of 2.56 eV, against a gap of 2.59 eV without spin–orbit coupling.", "Within 0.3 eV of their bottom, the conduction bands have minima at Γ (one valley) and at Γ (one valley, 0.27 eV higher).", "The sums count the calculated bands' states within 1.2 eV of the band edges, with BoltzTraP2's limit on the Fermi function's argument (fd._FD_XMAX) set to 60. For the second set, our script finds the mean squared velocity at each energy in bins of 0.005 meV, on up to eight randomly shifted k-meshes.", "BoltzTraP2 interpolated the bands from 262 k-points that symmetry leaves distinct, and misses further points near the edges by about 1 meV. The crystal's lattice planes lie up to 9.6 Å apart, so each k-point near a band edge was put on a line of 16 across the zone, at right angles to those planes. As a check, the sums were repeated with lines of half as many, and with a Fourier series that is smoother from one line to the next, each time with other random shifts. That changes the given tables of Seebeck coefficients and conductivities by 4% or less, with a coefficient's size taken as at least 86 μV/K and at most 500.", "The values without an axis are for grains of all orientations side by side. It can conduct under 5% as well along c as it does at best, so the coefficient there is of little use.", "The highest power factor is sought among the dopings of 10¹⁷ to 10²¹ per cm³ that give the coefficient the carriers' own sign, and leave the Fermi level within 0.5 eV of the gap. At 300, 600 and 900 K it is still rising at one of those limits."]}, "run_times": {"this_property": ["r²SCAN+SOC single point with band energies, 2 runs (16 atoms, 49 k-points): 21 s (bands at 28 k-points) and 53 s (bands at 128 k-points) on 16 vCPUs (Intel Xeon).", "r²SCAN+SOC single point with band energies (16 atoms, 49 k-points, bands at 144 k-points): 37 s on 16 vCPUs (Intel Xeon).", "BoltzTraP2, band interpolation and Boltzmann transport, 3 runs (16 atoms, 14 bands): from 15 s (134 irreducible k-points) to 20 s (262 irreducible k-points) on 4 vCPUs (AMD EPYC), summing to 55 s.", "BoltzTraP2, band interpolation and search for valleys (16 atoms, 14 bands, 124 irreducible k-points): 2 s on 4 vCPUs (AMD EPYC).", "Together these used 33 vCPU-minutes."]}}